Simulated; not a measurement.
{"formula": "MnRhVO6", "space_group": "P-31c", "property": "refractive index and optical absorption", "method": {"name": "r²SCAN+U by independent particles, moved to HSE06's gap, without excitons, local fields, phonons or spin–orbit coupling", "program": "dft", "known_error": "We have no test on magnets, and in our tests on 54 other crystals with direct gaps over 1.2 eV, it missed the refractive index measured below the gap by 3% on average."}, "notes": ["In a magnet one shift for all transitions is crude, and those within an ion's own shell, which colour many such crystals, are missing.", "The onsets share the error of HSE06's gap. In our tests on 44 magnetic insulators of 3d metals, HSE06 missed the measured gap, mostly an edge of absorption, by 0.7 eV on average, and was usually too wide.", "The remaining notes are on the crystal's structure and ground state.", "In our tests on oxides, the gap in r²SCAN with a U missed measured ones by 0.5 eV on average, and was about as often too wide as too narrow.", "r²SCAN+U can choose the wrong magnetic order, or give one to a crystal that really has none."], "caution": "Some of these results are doubtful; see the notes after them.", "structure": {"cell": {"a": 4.768, "c": 8.678}, "sites": [["Mn", "2b", 0, 0, 0], ["Rh", "2c", "1/3", "2/3", 0.25], ["V", "2d", "2/3", "1/3", 0.25], ["O", "12i", 0.0207, 0.3384, 0.6242]], "relaxed_in": "r²SCAN+U (U = 1.7 eV on Mn and 1 eV on V)", "starting_structure": "a calculated one from the Alexandria database"}, "values": {"refractive_index_at_long_wavelengths": 3.48, "electronic_permittivity": 12.1, "refractive_index_at_589_nm": 4.9, "refractive_index_at_589_nm_by_polarisation": {"across c": 5.03, "along c": 4.66}, "birefringence_at_long_wavelengths": 0.113, "birefringence_at_589_nm": 0.5, "abbe_number": null, "onset_of_direct_absorption_at_1_per_μm_eV": 1.8, "onset_above_band_gap_eV": 0.1, "onset_of_direct_absorption_at_10_per_μm_eV": 1.91, "direct_absorption_at_589_nm_per_μm": 37, "efficiency_of_an_ideal_solar_cell_0.5_μm_thick_by_direct_absorption_percent": 25.8}, "ground_state": {"method": "r²SCAN+U", "program": "dft", "energy_above_hull_meV_per_atom": 86, "magnetic_order": "antiferromagnetic"}, "notes_on_the_results": {"notes": ["Every transition is moved up by 0.84 eV, which makes the least direct gap 1.75 eV, as in HSE06. The band gap in HSE06 is 1.70 eV, and without phonons nothing is absorbed between the two.", "The transition across r²SCAN+U's least direct gap is weak: its Kane energy 2|p|²/m is 0.23 eV, as a mean over polarisations (0.01 across c and 0.68 along c). The first transition at that point whose mean Kane energy is 1 eV or more lies 1.80 eV higher.", "Some polarisation reaches 1 per μm at 1.76 eV, and at 1.84 eV all of them do, a spread of 0.09 eV. By axis, it is first reached at 1.83 eV across c and 1.76 eV along c.", "Up to 9 eV, the mean ε₂, smoothed by 0.1 eV, has peaks of 19 at 2.3 eV and 9.0 at 4.2 eV.", "Light of 589 nm lies above the direct gap, so the index there is the real part of a complex one, which we haven't tested and which can change fast with the wavelength. The mean index doesn't rise from 656 nm to 486, where it is 5.18 and 3.37, so it has no Abbe number.", "Sunlight (AM1.5G) offers 22.4 mA/cm² above the band gap of 1.70 eV, of which a film 500 nm thick on a mirror, with no reflection at its front, absorbs 20.0. With only the radiative loss of a perfect absorber with that gap, a film's efficiency would be 25.8%.", "The order of its spins splits polarisations that the given structure makes alike, so the spread of the onsets is unsure, and the birefringence may owe something to that order."]}, "run_times": {"this_property": ["HSE06 single point with band energies (36 atoms, 24 k-points, bands at 9 k-points, spin-polarised): 3.5 min on 16 vCPUs (Intel Xeon).", "r²SCAN+U single point with independent-particle optics (36 atoms, 160 k-points, 307 bands, k·p interpolation between the k-points, spin-polarised): 4.7 min on 16 vCPUs (Intel Xeon).", "r²SCAN+U single point with independent-particle optics (36 atoms, 160 k-points, 1 k-point for the optics, 104 empty bands, spin-polarised): 1.7 min on 16 vCPUs (AMD EPYC).", "Together these used 2.7 vCPU-hours."]}}